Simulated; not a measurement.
{"formula": "Tl4CdI6", "space_group": "P4/mnc", "property": "an insulator's band gap by Slater's half-occupation idea, a semilocal stand-in for GW", "method": {"name": "the DFT-1/2 method, starting from the crystal as relaxed in r²SCAN+rVV10", "program": "VASP 6.6.1; Quantum ESPRESSO 7.5 for the free atoms' tabulated potentials", "run_in": "PBEsol-1/2", "in_general": "Ferreira, Marques and Teles's method (2008) adds to PBEsol the change in an atom's potential on losing half an electron, cut off to give the widest gap. It is self-consistent, without spin–orbit coupling. Against Tran and Blaha's measured gaps (2017), ours average 0.3 eV too wide for 32 semiconductors (at worst 1.0), and too narrow for five wide-gap oxides (0.5), seven wide-gap halides (1.0), and copper(I) oxide and halides (0.9). Quantum ESPRESSO's atomic code gives that change in the potential, and VASP the levels. Our own scripts trim the change, add it to the PAW data, choose the shells and radii, and find the band edges.", "caveats": ["Its base functional and its rule for d shells were kept here partly because the alternatives overshot measured gaps further, and this crystal may have been among those compared."]}, "values": {"band_gap_in_PBEsol-1/2_in_eV": 3.22, "excess_of_the_least_direct_gap_over_the_band_gap_in_PBEsol-1/2_in_eV": 0}, "structure": {"cell": {"a": 9.102, "c": 9.706}, "sites": [["Tl", "8g", 0.1457, 0.6457, 0.25], ["Cd", "2a", 0, 0, 0], ["I", "4e", 0, 0, 0.2933], ["I", "8h", 0.1417, 0.3122, 0]], "relaxed_in": "r²SCAN+rVV10", "starting_structure": "a measured one from the Crystallography Open Database"}, "notes_on_the_results": {"notes": ["Band gap in PBEsol-1/2, by VASP, on the structure that r²SCAN+rVV10 gave: 3.22 eV, direct, at Γ.", "In plain PBEsol, the valence top's projection on the atoms' orbitals is 67% I p and 32% Tl s. Half an electron was taken from each of I 5p and Tl 6s.", "The radii were scanned on a coarser k-mesh, where plain PBEsol gives a gap of 1.87 eV. Each shell was scanned with the other kept shells corrected. With I 5p's potential cut off at 1.69, 1.98 and 2.32 Å, the gap is 2.94, 3.22 and 3.10 eV, against 1.91 without it, so 2.04 Å was taken, at the peak of a curve through those. With Tl 6s's potential cut off at 1.30, 1.52 and 1.78 Å, the gap is 3.05, 3.23 and 3.04 eV, against 2.75 without it, so 1.51 Å was taken, at the peak of a curve through those.", "With the correction, the projection is 68% I p and 31% Tl s at the valence top, and 39% Cd s, 31% Tl p and 16% I p at the conduction bottom. Only 48% of the bottom projects on the atoms' orbitals, so much of it lies outside their spheres, which those shares don't show.", "Band gap in r²SCAN+rVV10 itself, by our DFT code in the ground state: 2.32 eV, direct, at Γ."]}, "run_times": {"this_calculation": ["VASP, PBEsol-1/2 ground state and band-edge search, with the coarser runs that choose the correction (22 atoms, 3×3×3 k-mesh): 23 min on 16 vCPUs (Intel Xeon)."]}}